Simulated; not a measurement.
{"formula": "LaYIn2Se4", "space_group": "P2/m", "property": "infrared spectrum", "method": {"name": "r²SCAN+rVV10, from the harmonic vibrations at Γ and the Born charges, with the response to a field in r²SCAN", "program": "dft", "known_error": "In our tests of r²SCAN on 200 measured infrared and Raman lines of 41 crystals, half of the frequencies were within 1.6% and nine in ten within 7%, soft ones worst, but no intensity was compared with a measurement."}, "notes": ["By symmetry, the optical modes are 4Ag + 2Bg, seen in Raman spectra alone; and 5Au + 10Bu, seen in infrared spectra alone.", "Only a few kinds of bond are examined in naming a mode's motion, so it may also stretch others.", "The lines are at their harmonic, transverse frequencies. Stability away from Γ wasn't calculated. Intensities are areas, averaged over directions and for a mole of the formula as it's written. A relative one has the largest as 100, and is null where symmetry forbids the line. Brackets give the direction of the field that is absorbed. Only the main shares of the kinetic energy are given."], "caution": "Some of these results are doubtful; see the notes after them.", "values": {"infrared_active_lines": 15, "strongest_line_cm-1": 137, "its_intensity_km_per_mol": 618, "total_intensity_km_per_mol": 2504, "highest_polar_longitudinal_frequency_cm-1": 209, "lines": [{"frequency_cm-1": 30, "symmetry": "Bu (⊥ b)", "relative_intensity": 5, "raman_active": false, "kinetic_energy": "In 85%"}, {"frequency_cm-1": 40, "symmetry": "Au (∥ b)", "relative_intensity": 5, "raman_active": false, "kinetic_energy": "In 87%"}, {"frequency_cm-1": 42, "symmetry": "Bu (⊥ b)", "relative_intensity": 8, "raman_active": false, "kinetic_energy": "In 70%"}, {"frequency_cm-1": 50, "symmetry": "Au (∥ b)", "relative_intensity": 7, "raman_active": false, "kinetic_energy": "In 79%"}, {"frequency_cm-1": 50, "symmetry": "Bu (⊥ b)", "relative_intensity": 4, "raman_active": false, "kinetic_energy": "In 54%, Se 27%"}, {"frequency_cm-1": 68, "symmetry": "Bu (⊥ b)", "relative_intensity": 73, "raman_active": false, "kinetic_energy": "In 64%, Se 34%"}, {"frequency_cm-1": 72, "symmetry": "Au (∥ b)", "relative_intensity": 2, "raman_active": false, "kinetic_energy": "Se 55%, La 28%"}, {"frequency_cm-1": 76, "symmetry": "Bu (⊥ b)", "relative_intensity": 13, "raman_active": false, "kinetic_energy": "In 47%, Se 26%, La 19%"}, {"frequency_cm-1": 106, "symmetry": "Bu (⊥ b)", "relative_intensity": 7, "raman_active": false, "kinetic_energy": "Se 73%"}, {"frequency_cm-1": 116, "symmetry": "Bg", "relative_intensity": null, "raman_active": true, "kinetic_energy": "Se 100%", "motion": "stretches Y–Se"}, {"frequency_cm-1": 120, "symmetry": "Ag", "relative_intensity": null, "raman_active": true, "kinetic_energy": "Se 100%"}, {"frequency_cm-1": 126, "symmetry": "Bg", "relative_intensity": null, "raman_active": true, "kinetic_energy": "Se 100%", "motion": "stretches La–Se"}, {"frequency_cm-1": 129, "symmetry": "Ag", "relative_intensity": null, "raman_active": true, "kinetic_energy": "Se 100%", "motion": "stretches La–Se"}, {"frequency_cm-1": 133, "symmetry": "Au (∥ b)", "relative_intensity": 18, "raman_active": false, "kinetic_energy": "Se 51%, La 43%", "motion": "stretches La–Se"}, {"frequency_cm-1": 137, "symmetry": "Bu (⊥ b)", "relative_intensity": 86, "raman_active": false, "kinetic_energy": "Se 55%, La 37%", "motion": "stretches La–Se"}, {"frequency_cm-1": 137, "symmetry": "Au (∥ b)", "relative_intensity": 100, "raman_active": false, "kinetic_energy": "Y 63%, Se 34%", "motion": "stretches Y–Se"}, {"frequency_cm-1": 140, "symmetry": "Bu (⊥ b)", "relative_intensity": 22, "raman_active": false, "kinetic_energy": "Se 52%, Y 25%, La 22%", "motion": "stretches Y–Se and La–Se"}, {"frequency_cm-1": 151, "symmetry": "Ag", "relative_intensity": null, "raman_active": true, "kinetic_energy": "Se 100%"}, {"frequency_cm-1": 157, "symmetry": "Ag", "relative_intensity": null, "raman_active": true, "kinetic_energy": "Se 100%", "motion": "stretches La–Se"}, {"frequency_cm-1": 174, "symmetry": "Bu (⊥ b)", "relative_intensity": 10, "raman_active": false, "kinetic_energy": "Y 60%, La 30%", "motion": "stretches Y–Se"}, {"frequency_cm-1": 182, "symmetry": "Bu (⊥ b)", "relative_intensity": 44, "raman_active": false, "kinetic_energy": "Y 57%, Se 19%, La 17%", "motion": "stretches Y–Se"}]}, "structure": {"cell": {"a": 7.338, "b": 4.226, "c": 8.017, "beta": 107.63}, "sites": [["La", "1a", 0, 0, 0], ["Y", "1e", 0.5, 0.5, 0], ["In", "1f", 0, 0.5, 0.5], ["In", "1g", 0.5, 0, 0.5], ["Se", "2m", 0.274, 0, 0.7883], ["Se", "2n", 0.2509, 0.5, 0.2168]], "relaxed_in": "r²SCAN+rVV10", "starting_structure": "a calculated one from the Alexandria database"}, "ground_state": {"method": "r²SCAN+rVV10", "program": "dft", "energy_above_hull_meV_per_atom": 87, "magnetic_order": "none"}, "notes_on_the_results": {"notes": ["The second strongest line, at 137 cm⁻¹, is 86% as strong as the strongest, so a small error could make them change places.", "The Born charges, as means over directions and each element's atoms, are 3.85 for La, 3.63 for Y, 2.44 for In and −3.09 for Se. A line's dipole needn't follow from the mean Born charges, since their principal values run from 3.01 to 4.50 for La and from 1.86 to 3.52 for In.", "The remaining notes are on the crystal's structure and ground state.", "At its size, the gap in r²SCAN+rVV10 is typically 20 to 40% too narrow, by our tests, and can be under half the real one."]}, "run_times": {"this_property": ["r²SCAN+rVV10 finite-difference Γ-point phonons with their ground state, 2 runs (8 atoms): 2.2 min (100 k-points) and 6.3 min (384 k-points) on 16 vCPUs (Intel Xeon).", "r²SCAN DFPT permittivity and Born charges with their ground state (8 atoms, 100 k-points, further k-points of its own for the field's response): 42 s on 16 vCPUs (AMD EPYC).", "Together these used 2.5 vCPU-hours."]}}